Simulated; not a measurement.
{"formula": "KUBr6", "space_group": "Cc", "property": "effective masses", "method": {"name": "r²SCAN+rVV10 without spin–orbit coupling or phonons, as the bare bands' conductivity masses, averaged over each edge's carriers at 300 K", "program": "The DFT code and BoltzTraP2 26.3.1"}, "notes": ["A carrier's mass is the harmonic mean over directions.", "The distance to the next band is the least at one k-point, among the states within 0.1 eV of the edge.", "The moments are held in their order, which a real crystal may have lost at 300 K. Another order, even of nearly the same energy, can halve or double a heavy mass.", "Values are capped at 50 mₑ. A heavier mass is only rough, and the interpolation's noise can make it far too light.", "In reality an actinide's 5f bands are much changed by spin–orbit coupling and by correlation, which are left out, so the figures for any edge that is made of them are only a rough guide.", "The remaining notes are on the crystal's structure and ground state.", "A partly filled 5f shell has several states in r²SCAN, and a calculation can end in one that is up to 0.1 eV per atom above the lowest, with another gap and another ranking of the magnetic orders.", "The ground state's moments on uranium are the spins alone, without the orbital moments that spin–orbit coupling brings. The real moments on uranium, and their order, may be quite different, or they may vanish.", "r²SCAN puts the filled 5f levels of uranium too high and the empty ones too low, so the real gap may be much wider than r²SCAN's, as it was by 1.5 to 2 eV in our tests of three dioxides.", "With spin–orbit coupling a gap in r²SCAN+rVV10 is usually too narrow, so it needn't be nearer the real one than the gap without.", "r²SCAN+rVV10 can choose the wrong magnetic order, or give one to a crystal that really has none."], "caution": "Some of these results are doubtful; see the notes after them.", "structure": {"cell": {"a": 7.504, "b": 12.882, "c": 12.673, "beta": 103.12}, "sites": [["K", "4a", 0, 0.0931, 0], ["U", "4a", 0.0315, 0.4266, 0.0923], ["Br", "4a", 0.0587, 0.4023, 0.4754], ["Br", "4a", 0.2025, 0.3166, 0.9632], ["Br", "4a", 0.2085, 0.1202, 0.459], ["Br", "4a", 0.3612, 0.4671, 0.2256], ["Br", "4a", 0.3586, 0.0451, 0.2099], ["Br", "4a", 0.4885, 0.2428, 0.706]], "relaxed_in": "r²SCAN+rVV10", "starting_structure": "a guess, made by putting other elements into another crystal's structure, and relaxing or resizing it with learned potentials"}, "values": {"electron_mass_mₑ": 8.8, "electron_masses_by_direction_mₑ": {"at 7° from the normal to the bc plane": 3.2, "at 7° from c": 31, "along b": "over 50"}, "electron_density_of_states_mass_mₑ": 7.9, "effective_density_of_conduction_states_at_300_K_per_cm3": 5.6e+20, "distance_to_the_next_conduction_band_of_its_spin_eV": 0.0, "hole_mass_mₑ": "over 50", "hole_masses_by_direction_mₑ": {"along c": "over 50", "normal to the bc plane": "over 50", "along b": "over 50"}, "hole_density_of_states_mass_mₑ": 24, "effective_density_of_valence_states_at_300_K_per_cm3": 2.9e+21, "distance_to_the_next_valence_band_of_its_spin_eV": 0.0}, "ground_state": {"method": "r²SCAN+rVV10", "program": "dft", "energy_above_hull_meV_per_atom": 0, "magnetic_order": "antiferromagnetic"}, "notes_on_the_results": {"notes": ["Electrons: 3.23 mₑ at 7° from the normal to the bc plane, 31.3 at 7° from c and 3300 along b, with a harmonic mean of 8.77. Their density-of-states mass, with all bands and valleys, is 7.93 mₑ. At the edge's own wavevector, the next band of its spin lies 0.03 eV higher. Among the states within 0.1 eV of the edge, that vertical distance falls to zero.", "Holes: 940 mₑ along c, 64000 normal to the bc plane and over 100000 along b, with a harmonic mean of 2800. Their density-of-states mass, with all bands and valleys, is 23.7 mₑ. At the edge's own wavevector, the next band of its spin lies 0.01 eV lower. Among the states within 0.1 eV of the edge, that vertical distance falls to zero.", "The gap of these bands, 1.56 eV, is well under HSE06's, 2.91, so their edges may be other states than the real ones, or have other shapes.", "The magnetic cell is twice as large as the crystal's primitive cell. That folds the bands, so the next band can be the same one, brought from another wavevector.", "The interpolation failed our checks on a uniform k-mesh of 48 points, so these masses are from one of 144, with any finer points near the band edges.", "The remaining notes are on the crystal's structure and ground state.", "The crystal's relaxation moved far from the starting structure.", "The crystal's strongest bonds, judged by their lengths, formed layers before its relaxation, and now form a three-dimensional network."], "on_the_method": {"known_error": "We have no test on magnets or on bands as narrow as its electrons' and holes', whose masses depend strongly on the functional, and whose real carriers often hop as small polarons."}}, "run_times": {"this_property": ["r²SCAN+rVV10 single point with band energies, 16 runs (32 atoms, 40 k-points, spin-polarised): from 74 s (bands at 1 k-point) to 19 min (bands at 160 k-points) on 16 vCPUs (Intel Xeon), summing to 2.2 h.", "BoltzTraP2, band interpolation and Boltzmann transport, 2 runs (32 atoms, 44 bands): 7 s (112 irreducible k-points) and 9 s (550 irreducible k-points) on 4 vCPUs (AMD EPYC).", "Together these used 35 vCPU-hours."]}}